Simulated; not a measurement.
{"formula": "RbLiBi2Se4", "space_group": "Cmcm", "property": "relaxed structure and formation energy", "method": {"name": "r²SCAN+rVV10", "program": "dft"}, "notes": ["A learned potential took the relaxation's first steps, and DFT finished it. No distortion of lower symmetry was looked for, except any that an order of spins or orbitals brings, so the crystal may be unstable against one.", "The values with spin–orbit coupling rest on a further run, with no atom moved. All the others leave it out. In our tests on four compounds of Pb, formation energies lay 0.12 eV per atom below measured enthalpies on average without the coupling, and 0.03 below with it.", "The hull is built from a list of measured and predicted phases of these elements, in the same method. Most of those were relaxed by a learned potential and then loosely by DFT, which in a few left the potential's cell as it was.", "Without spin–orbit coupling, which lowers free atoms of Tl, Pb, Bi and Po, the cohesive energy is too high.", "A label such as Se1 counts that element's sites, in the structure's order.", "Our list of phases has no other structure of this formula, so none was compared.", "Its two gaps alone don't show whether spin–orbit coupling has inverted the bands.", "Without spin–orbit coupling, the gap in r²SCAN+rVV10 of a compound of Pb, Bi or Po can be far wider than the real one, as it is in PbTe and Bi₂Te₃.", "With spin–orbit coupling a gap in r²SCAN+rVV10 is usually too narrow, unless the bands are inverted, so it needn't be nearer the real one than the gap without."], "structure": {"cell": {"a": 4.245, "b": 14.336, "c": 14.832}, "sites": [["Rb", "4c", 0, 0.1084, 0.25], ["Li", "4c", 0, 0.8396, 0.25], ["Bi", "8f", 0, 0.3658, 0.0625], ["Se", "4a", 0, 0, 0], ["Se", "4c", 0, 0.4283, 0.25], ["Se", "8f", 0, 0.2637, 0.6102]], "relaxed_in": "r²SCAN+rVV10", "before_relaxation": {"source": "a calculated one from the Alexandria database", "space_group": "Cmcm", "cell": {"a": 4.295, "b": 14.618, "c": 15.014}, "sites": [["Rb", "4c", 0, 0.1074, 0.25], ["Li", "4c", 0, 0.8396, 0.25], ["Bi", "8f", 0, 0.3663, 0.0622], ["Se", "4a", 0, 0, 0], ["Se", "4c", 0, 0.4274, 0.25], ["Se", "8f", 0, 0.2615, 0.609]]}}, "values": {"formation_energy_eV_per_atom": -0.856, "energy_above_hull_meV_per_atom": 16, "cohesive_energy_eV_per_atom": 3.15, "band_gap_eV": 0.98, "gap_is_direct": true, "least_direct_gap_eV": 0.98, "density_g_per_cm3": 6.08, "volume_Å3_per_atom": 28.21, "magnetic_order": "none", "formation_energy_with_spin_orbit_eV_per_atom": -0.785, "band_gap_with_spin_orbit_eV": 0.2, "least_direct_gap_with_spin_orbit_eV": 0.2, "dimensions_of_bonding": 3, "is_polar": false, "nearest_neighbours_Å": {"Li–Se": 2.47, "Bi–Se": 2.91, "Rb–Se": 3.34}, "neighbours": {"Rb": "8 Se (2 at 3.34, 4 at 3.49 and 2 at 4.02 Å) and 3 Li (1 at 3.85 and 2 at 3.94 Å) [1 more Se at 4.59 Å]", "Li": "4 Se (2 at 2.47 and 2 at 2.55 Å) [LiSe₄ tetrahedron, angles 107 to 118°]", "Bi": "6 Se at 2.91 to 3.01 Å [BiSe₆ octahedron, angles 84 to 96°]", "Se1": "4 Bi at 3.01 Å and 2 Rb at 4.02 Å", "Se2": "2 Li at 2.47 Å (118° apart), 2 Bi at 2.92 Å and 2 Rb at 3.34 Å", "Se3": "1 Li at 2.55 Å, 3 Bi (2 at 2.91 and 1 at 2.95 Å) and 2 Rb at 3.49 Å"}, "shortest_distances_of_other_pairs_Å": {"Li–Bi": 3.52}, "lowest_mixture_of_other_formulas": [{"formula": "LiBiSe2", "space_group": "R-3m", "share_of_atoms": 0.5, "formation_energy_eV_per_atom": -0.828, "structure_is_by_analogy": true}, {"formula": "RbBiSe2", "space_group": "R-3m", "share_of_atoms": 0.5, "formation_energy_eV_per_atom": -0.917, "structure_is_by_analogy": true}], "energy_above_that_mixture_meV_per_atom": 16}, "notes_on_the_results": {"notes": ["Through its 4 Se, Li shares edges with 4 Bi, and corners with 2 Li (Li–Se–Li 118°) and 2 Bi. Through its 6 Se, Bi shares edges with 2 Li and 5 Bi, and corners with 1 Li and 3 Bi (Bi–Se–Bi 144 to 180°). That count leaves out Rb.", "The formation energy is relative to bcc Rb, bcc Li, rhombohedral Bi and trigonal Se.", "No moments survive from a start with parallel spins.", "The band gap is direct, at the zone-boundary point k = (0, 1, 0). Here k is in the reciprocal axes of the conventional cell."], "on_the_method": {"known_error": "On compounds with a large volume per atom in our tests, it missed measured formation enthalpies by 0.06 eV per atom and volumes by 1.7% on average. Its competing phases and elements may have used any of our builds. Put on one zero, their energies agreed within 0.13 meV per atom in nine of ten, but about one magnetic run in fifty ended in another state."}}, "run_times": {"relaxation_and_ground_state": ["The learned potential PET-MAD, first guess at the structure, which DFT may not use (16 atoms): 16 s on 4 vCPUs (AMD EPYC).", "r²SCAN+rVV10 single point, 2 runs (16 atoms, 24 k-points): 14 s and 40 s (spin-polarised) on 4 vCPUs (Intel Xeon).", "r²SCAN+rVV10 single point (16 atoms, 96 k-points): 21 s on 16 vCPUs (Intel Xeon).", "r²SCAN+rVV10 relaxation (16 atoms, 48 k-points, 5 steps): 21 s on 16 vCPUs (Intel Xeon).", "r²SCAN+rVV10 single point with band energies, 2 runs (16 atoms, 80 k-points): 13 s (bands at 4 k-points) and 30 s (bands at 84 k-points) on 16 vCPUs (Intel Xeon).", "r²SCAN+rVV10+SOC single point with band energies, 2 runs (16 atoms, 24 k-points): 31 s (with a search for the band edges over many further k-points) and 37 s (bands at 10 k-points) on 16 vCPUs (Intel Xeon).", "Together these used 45 vCPU-minutes."]}}